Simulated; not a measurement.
{"formula": "RbK3Np2Se6", "space_group": "C2/m", "property": "orbital make-up of the electronic states", "method": {"name": "r²SCAN+rVV10, with Löwdin's projections of the states", "program": "our DFT code", "known_error": "In our tests on 61 crystals, our DFT code and VASP agreed within 0.05 eV on a centre and 1 point on a share nine times in ten, but another choice of orbitals often changes a share by 10 to 60% of itself, and typically moves a centre by 0.1 eV, or by 0.3 for an early metal's d and 0.7 for a metal's p."}, "notes": ["Our DFT code projects the states on free atoms' orbitals, made orthogonal by Löwdin's method, and our own script averages over energy, so counts and shares are approximate.", "A shell's centre is the mean energy of the middle 80% of its filled states, over all its element's atoms, and its marks are the means around their 10% and 90% points. Its count includes its share of the bonds, so a formally empty shell has one too.", "Energies are from the valence-band top, and states are counted down to −12 eV, or −17 for Rb 4p, K 3p, Np 6d and Se 4p. A shell may have gaps between its marks, so its centre is a mean and needn't be a level. Weight in a distant band can pull a mark far out, and the centre too.", "In reality the 5f states of Np are much changed by spin–orbit coupling and by correlation, which are left out, so their figures are only a rough guide.", "The shares of the highest filled and the lowest empty state are means over any states that are degenerate with them. Those within 0.3 eV can differ, since a flatter band nearby can outweigh that state.", "The rest of the states lies in shells that aren't named, such as most elements' outer s, or in no orbital, as between the atoms. Most metals' empty p shells aren't projected on, so their neighbours' counts and shares take in part of that weight.", "The d shell of Np is wide enough to take in part of the neighbours' states, so its weight in the filled states can be too high.", "These states are calculated without spin–orbit coupling, which would split Rb 4p and Se 4p.", "The remaining notes are on the crystal's structure and ground state.", "A partly filled 5f shell has several states in r²SCAN, and a calculation can end in one that is up to 0.1 eV per atom above the lowest, with another gap and another ranking of the magnetic orders.", "The ground state's moments on neptunium are the spins alone, without the orbital moments that spin–orbit coupling brings. The real moments on neptunium, and their order, may be quite different, or they may vanish.", "r²SCAN puts the filled 5f levels of neptunium too high and the empty ones too low, so the real gap may be much wider than r²SCAN's.", "With spin–orbit coupling a gap in r²SCAN+rVV10 is usually too narrow, so it needn't be nearer the real one than the gap without.", "r²SCAN+rVV10 can choose the wrong magnetic order, or give one to a crystal that really has none."], "caution": "The crystal's structure or ground state is in some doubt; see the notes after the results.", "structure": {"cell": {"a": 19.48, "b": 4.313, "c": 9.263, "beta": 104.09}, "sites": [["Rb", "2a", 0, 0, 0], ["K", "2c", 0, 0, 0.5], ["K", "4i", 0.3459, 0, 0.1636], ["Np", "4i", 0.3308, 0, 0.6641], ["Se", "4i", 0.1771, 0, 0.1362], ["Se", "4i", 0.1779, 0, 0.5563], ["Se", "4i", 0.4724, 0, 0.7249]], "relaxed_in": "r²SCAN+rVV10", "starting_structure": "a calculated one from the Alexandria database"}, "values": {"filled_shells": {"Rb 4p": {"electrons_per_atom": 6.0, "centre_eV": -9.89, "lower_mark_eV": -10.5, "upper_mark_eV": -9.7}, "K 3p": {"electrons_per_atom": 6.0, "centre_eV": -13.43, "lower_mark_eV": -13.8, "upper_mark_eV": -12.7}, "Np 6d": {"electrons_per_atom": 2.3, "centre_eV": null, "lower_mark_eV": null, "upper_mark_eV": -1.1}, "Np 5f": {"electrons_per_atom": 3.9, "centre_eV": -0.88, "lower_mark_eV": -1.7, "upper_mark_eV": -0.3}, "Se 4p": {"electrons_per_atom": 4.7, "centre_eV": -1.54, "lower_mark_eV": -2.8, "upper_mark_eV": -0.5}}, "shares_within_0.3_eV_of_the_valence_band_top_percent": {"Se 4p": 61, "Np 5f": 33, "Np 6d": 3, "the rest": 3}, "shares_within_0.3_eV_of_the_conduction_band_bottom_percent": {"Np 5f": 84, "Se 4p": 10, "Np 6d": 4, "the rest": 3}, "shares_of_the_highest_filled_state_percent": {"Se 4p": 72, "Np 5f": 22, "Np 6d": 5, "the rest": 2}, "shares_of_the_lowest_empty_state_percent": {"Np 5f": 87, "Se 4p": 7, "Np 6d": 4, "the rest": 3}}, "ground_state": {"method": "r²SCAN+rVV10", "program": "our DFT code", "energy_above_hull_meV_per_atom": 46, "magnetic_order": "antiferromagnetic"}, "notes_on_the_results": {"notes": ["Part of Np 6d lies far down, among the s bands, which pull its lower mark down to −11.8 eV, and can pull its centre too, which comes out at −3.29 eV, so neither is given as a value.", "The highest energy at which Rb 4p holds most of the states is −9.58 eV, and the next band begins 6.20 eV above that. The highest energy at which K 3p holds most of the states is −12.68 eV, and the next band begins 0.20 eV above that.", "The remaining notes are on the crystal's structure and ground state.", "The ground state's band edges weren't searched for again with spin–orbit coupling, so its gap with that may be too wide."]}, "run_times": {"this_property": ["Our DFT code, r²SCAN+rVV10 single point with density of states (24 atoms, 48 k-points, 294-point k-mesh for the density of states, spin-polarised): 24 min on 16 vCPUs (Intel Xeon)."]}}